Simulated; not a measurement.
{"formula": "Ba5Nb2O10", "space_group": "Cmc2_1", "property": "effective masses", "method": {"name": "r²SCAN without spin–orbit coupling or phonons, as the bare bands' conductivity masses, averaged over each edge's carriers at 300 K", "program": "The DFT code and BoltzTraP2 26.3.1", "known_error": "We have no test on bands as narrow as its holes', whose masses depend strongly on the functional, and whose real carriers often hop as small polarons, while in our tests the electrons' masses of 12 semiconductors were 8% off HSE06's."}, "notes": ["A carrier's mass is the harmonic mean over directions.", "The distance to the next band is the least at one k-point, among the states within 0.1 eV of the edge.", "A density-of-states mass gives the effective density of states at 300 K, and can lie under the conductivity mass where a band isn't parabolic.", "Values are capped at 50 mₑ. A heavier mass is only rough, and the interpolation's noise can make it far too light.", "Coordinates of k are in the reciprocal axes of the conventional cell.", "The remaining notes are on the crystal's structure and ground state.", "In a wide-gap oxide of Ti, V, Nb, Ta, Mo or W, the gap in r²SCAN is typically 0 to 15% below the measured edge of absorption, by our tests."], "caution": "Some of these results are doubtful; see the notes after them.", "structure": {"cell": {"a": 6.045, "b": 10.603, "c": 18.197}, "sites": [["Ba", "4a", 0, 0.0038, 0], ["Ba", "4a", 0, 0.0047, 0.2302], ["Ba", "4a", 0, 0.3111, 0.3874], ["Ba", "4a", 0, 0.3245, 0.6139], ["Ba", "4a", 0, 0.3477, 0.8425], ["Nb", "4a", 0, 0.3356, 0.0355], ["Nb", "4a", 0, 0.3407, 0.1967], ["O", "4a", 0, 0.071, 0.366], ["O", "4a", 0, 0.193, 0.1272], ["O", "4a", 0, 0.4769, 0.9734], ["O", "4a", 0, 0.4874, 0.7332], ["O", "8b", 0.2218, 0.407, 0.1109], ["O", "8b", 0.2289, 0.2373, 0.9904], ["O", "8b", 0.2398, 0.2847, 0.2549]], "relaxed_in": "r²SCAN", "starting_structure": "a calculated one from the Alexandria database"}, "values": {"electron_mass_mₑ": 1.2, "electron_masses_by_direction_mₑ": {"along c": 0.95, "along a": 1.0, "along b": 2.2}, "electron_density_of_states_mass_mₑ": 1.2, "effective_density_of_conduction_states_at_300_K_per_cm3": 3.2e+19, "conduction_bottom_at": "Γ", "distance_to_the_next_conduction_band_eV": 0.05, "hole_mass_mₑ": 26, "hole_masses_by_direction_mₑ": {"along c": 11, "along a": "over 50", "along b": "over 50"}, "hole_density_of_states_mass_mₑ": 18, "effective_density_of_valence_states_at_300_K_per_cm3": 2e+21, "valence_top_at": "near k = (0.22, 1, 0)", "distance_to_the_next_valence_band_eV": 0.0}, "ground_state": {"method": "r²SCAN", "program": "dft", "energy_above_hull_meV_per_atom": 17, "magnetic_order": "none"}, "notes_on_the_results": {"notes": ["Holes, whose edge lies at a point near k = (0.22, 1, 0): 11.0 mₑ along c, 68 along a and over 85 along b, with a harmonic mean of 25.6. Their density-of-states mass, with all bands and valleys, is 18.3 mₑ. At the edge's own wavevector, the next band lies 0.07 eV lower. Among the states within 0.1 eV of the edge, that vertical distance falls to zero.", "HSE06 puts the valence top near k = (0.21, 0.73, 0), so the holes' masses may differ from these.", "A check of the slopes at some points suggests that the interpolation makes the holes about 12% too heavy."]}, "run_times": {"this_property": ["r²SCAN single point with band energies, 6 runs (34 atoms, 24 k-points): from 29 s (bands at 28 k-points) to 3.2 min (bands at 320 k-points) on 16 vCPUs (AMD EPYC), summing to 11 min.", "r²SCAN single point with band energies (34 atoms, 24 k-points, bands at 1 k-point): 43 s on 4 vCPUs (AMD EPYC).", "BoltzTraP2, band interpolation and Boltzmann transport (34 atoms, 11 bands, 455 irreducible k-points): 14 s on 4 vCPUs (AMD EPYC).", "Together these used 3.1 vCPU-hours."]}}